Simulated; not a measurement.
{"formula": "AgInTeSe", "space_group": "I2_12_12_1", "property": "large polarons", "method": {"name": "r²SCAN+rVV10, by Fröhlich's model and Feynman's solution of it, from the band masses, the Born charges and the vibrations at Γ, with the response to a field in r²SCAN", "program": "dft", "known_error": "In our tests on six simple semiconductors and halides, the electrons' coupling lay within 20% of the value that follows from measurements in five (listed by Devreese, arXiv:cond-mat/0004497) and was half of it in CuCl (whose measured phonon we took from memory), and holes, edges of d or f bands and compounds of Pb, Bi or Po weren't tested."}, "notes": ["Spin–orbit coupling is left out. Where an edge is made of the levels of In or Te or Se, other than s levels, it can change that carrier's mass severalfold, and the other values change with the mass.", "Masses are in electron masses, at the polar phonons' energy from each band edge, and α is the Fröhlich coupling. The model leaves out short-range forces, which can trap a carrier whatever its α.", "The remaining notes are on the crystal's structure and ground state.", "The ground state's two gaps alone don't show whether spin–orbit coupling has inverted the bands.", "r²SCAN+rVV10 puts Cu's and Ag's filled d levels too high, so such a compound's gap is typically 0.6 to 1.1 eV too narrow, and can close.", "With spin–orbit coupling a gap in r²SCAN+rVV10 is usually too narrow, unless the bands are inverted, so it needn't be nearer the real one than the gap without."], "caution": "Some of these results are doubtful; see the notes after them.", "values": {"electron_frohlich_coupling": 0.165, "electron_polaron_binding_meV": 3.5, "electron_polaron_mass_m_e": 0.065, "hole_frohlich_coupling": 0.399, "hole_polaron_binding_meV": 8.4, "hole_polaron_mass_m_e": 0.42, "mean_longitudinal_polar_phonon_meV": 21}, "structure": {"cell": {"a": 6.239, "b": 6.37, "c": 12.242}, "sites": [["Ag", "4c", 0, 0.25, 0.1101], ["In", "4c", 0, 0.25, 0.6203], ["Te", "4a", 0.7618, 0, 0.25], ["Se", "4b", 0.25, 0.9871, 0]], "relaxed_in": "r²SCAN+rVV10", "starting_structure": "a calculated one from the Materials Project"}, "ground_state": {"method": "r²SCAN+rVV10", "program": "dft", "energy_above_hull_meV_per_atom": 11, "magnetic_order": "none"}, "notes_on_the_results": {"notes": ["ε∞ is 9.12 and ε₀ is 11.9, and 1/ε∞ − 1/ε₀, as a mean over directions, is 0.0256. The longitudinal polar modes that screen most lie between 17 and 26 meV.", "Electrons, at Γ: the conductivity mass is 0.063, and α uses ⟨√m⟩² = 0.061. Summed over the polar modes, α is 0.17, and with a mean phonon of 21 meV the length √(ħ/2mω) is 54.6 Å. The polaron is bound by 3.5 meV, and its mass is 0.065.", "Holes, at Γ: the conductivity mass is 0.38, and α uses ⟨√m⟩² = 0.36. Summed over the polar modes, α is 0.40, and with a mean phonon of 21 meV the length √(ħ/2mω) is 22.4 Å. The polaron is bound by 8.4 meV, and its mass is 0.42. With the band's anisotropy, the coupling adds to the polaron's mass, to first order, as α = 0.51 would in a round band. By direction and band, the masses run from about 0.062 to 0.94 or more, so one mass stands for them only roughly.", "Each band within 0.12 eV of an edge is calculated out to 0.4 Å⁻¹ from it, and interpolated smoothly between the calculated directions. The conductivity mass is from the carriers' mean squared speed in those bands, by Boltzmann's weights. Their kT is set to two fifths of the phonons' energy, so that a parabolic band's current would be carried at that energy.", "For the coupling and the range of masses, a band is taken as a parabola in each direction, which understates α and the polaron's mass where it flattens further out. Where it doesn't reach the phonons' energy, the parabola is fitted where it comes nearest to that, and is rough. In the coupling, a split-off band counts by its Boltzmann factor at 300 K, or is left out if it's over 0.04 eV away and flat in some direction. A polaron's mass is the conductivity mass times the factor that Feynman's whole solution gives for the ellipsoid that best fits its band.", "The lowest vibration at Γ, at 19 cm⁻¹, is too near zero to tell whether the crystal would distort.", "With so narrow a calculated gap, ε∞ and a light band's mass can be far off, and the polarons' values with them.", "Spin–orbit coupling may invert the bands, and these values, which leave it out, could then be far off."]}, "run_times": {"this_property": ["r²SCAN+rVV10 finite-difference Γ-point phonons with their ground state (8 atoms, 147 k-points): 90 s on 16 vCPUs (AMD EPYC).", "r²SCAN DFPT permittivity and Born charges with their ground state (8 atoms, 147 k-points, 147-point k-mesh for the density and further k-points of its own for the field's response): 73 s on 16 vCPUs (AMD EPYC).", "r²SCAN+rVV10 single point with band energies (8 atoms, 96 k-points, bands at 56 k-points): 21 s on 4 vCPUs (AMD EPYC).", "Together these used 45 vCPU-minutes."]}}